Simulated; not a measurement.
{"what": "Decomposition of Si(CH3)3(OC(CH3)(CHC(CH3)(O))) in the gas", "formula": "SiC8H16O2", "abbreviations": {"Hacac": "acetylacetone (enol), C5H8O2"}, "about": "The first step by which one uncharged molecule falls into two, in the gas, which competes with atomic layer deposition. Routes of several steps, chains of radicals, reactions between molecules and those on surfaces weren't searched, and any of them can be far faster. The molecule is a precursor, a co-reactant or a possible by-product of a cycle that deposits a conductor, and may never have been made. Formulas show which atoms are joined, and no multiple bonds.", "method": {"program": "The DFT code, in Gaussian basis sets, with all electrons and scalar relativity (X2C), but for the values that are marked as in plane waves.", "search": "The learned potential OrbMol-v2 searched each species' shapes, conformers and spins. It also ranked the breaking of every bond outside a ring, and the usual eliminations, in which an atom or group moves through a ring of up to six to another that then leaves. It sought the saddles of up to six with low products. DFT followed the loss of each ligand from a metal, and what the potential found likeliest of the rest. Retro-ene steps, those that break two bonds of a ring, and most within one alkyl group weren't searched.", "structures": "The lowest few forms of each low spin, and the saddles, were relaxed in PBE0-D3(BJ), which also gave the harmonic vibrations. That used x2c-TZVPPall on C and H, and the energies' basis on other atoms.", "energies": "Single points on those structures, each with a search for lower electronic states, in x2c-TZVPPall (quadruple zeta from K on) with added diffuse functions, and with no counterpoise correction. Open shells are unrestricted, and so is a singlet where that lowers it. Each species has the spin that is lowest in ωB97M-V, which is the main method, and a saddle has the molecule's. ωB97M(2) is a double hybrid, which can fail badly for a partly filled d shell.", "CCSD(T)": "On restricted Hartree–Fock orbitals, in x2c-TZVPPall, plus MP2's change on going to x2c-QZVPPall with added diffuse functions. Hf to Hg instead have cc-pwCVTZ-PP and cc-pwCVQZ-PP, with core potentials. The valence is correlated, with any shells just under it. It isn't extrapolated to a complete basis.", "plane_waves": "Four functionals that are used on metals' surfaces are shown for comparison, and enter no rate. They are PAW single points on the same structures and spins, with 10 Å or more between periodic images, and cutoffs centred on 510 or 570 eV. RPBE has no dispersion, and optB88-vdW is close kin to rev-vdW-DF2, so their agreement shows little.", "thermal_terms": "An ideal gas of rigid rotors with unscaled harmonic vibrations, in one conformer. The entropy of modes under about 100 cm⁻¹ is damped by Grimme's formula. All the methods share these terms, and the spin–orbit shift.", "charges_and_bond_orders": "Intrinsic charges come from the DFT code's own form of intrinsic atomic orbitals, and bond orders are Wiberg–Mayer indices in similar orbitals.", "rates": "A channel with a saddle has transition-state theory's rate, with no tunnelling. One without is a rough ceiling, as no path was calculated: the equilibrium constant, times the rate at which its products would rejoin at every collision of hard spheres 5 Å across. That ceiling and kT/h cap every channel. A barrier to rejoining, a change of spin or the need to line up can make the real rate lower by powers of ten. Each is then slowed to 100 Pa of N2 by Lindemann and Hinshelwood's formula, with strong collisions and harmonic states. They're forward rates alone, and an error of 10 kJ/mol changes one 8-fold at 300 °C. The shared entropies' error can be tenfold too, and isn't in the spread."}, "check_against_measurements": "On 36 measured main-group bond enthalpies (nearly all to H, halogens or alkyls, and none of them to Ga or In), ωB97M-V is off by a mean of 10 kJ/mol (3.1%), and passes the marks that were set beforehand. A check on 9 measured activation energies (of β-hydride elimination from alkyls of B, Al and Ga, and of the decay of SiH4, Si2H6 and GeH4) missed its marks, as only 5 gave a saddle in PBE0. With ωB97M-V added for such saddles, 9 of the same cases give one, and ωB97M-V is off by a mean of 10 kJ/mol (6.3%), and most on Si2H6, whose saddle lies under its products. Its changes between like molecules are 83% off, and too few are clear for a verdict. Against 5 measured rates of silanes' and aluminium alkyls' eliminations at high pressure, the rates were off by a mean factor of 18.1 in ωB97M-V, 19.8 in PBE0-D3(BJ) and 86.0 in r²SCAN-D4. As free-energy barriers, in ωB97M-V, 8 differences between them of over 0.2 eV (0.68 on average) were 29% off, and 100% had the right sign. So ωB97M-V missed our pass mark (tenfold, with differences under 50% off and 85% right in sign). No transition metal's rate was checked, nor the slowing at low pressure.", "searched": {"starts_of_the_molecule": 44, "channels_ranked_by_the_learned_potential": 18, "saddles_sought": 5, "saddles_that_it_found": 4}, "doubts": ["A molecule with a ring or a multiple bond often falls apart fastest by a shift of hydrogen, a retro-ene step or its ring's opening, which the total lacks.", "Some of these results are doubtful; see the notes after them."], "channels": [{"reaction": "Si(CH3)3(OC(CH3)(CHC(CH3)(O))) → Si(CH3)3(OC(CH3)(CHCO)) + CH3", "how": "a covalent bond breaks", "products_less_the_molecule": {"enthalpy_at_298_K_kJ_per_mol": {"ωB97M-V": 353.8, "PBE0-D3(BJ)": 345.3, "r²SCAN-D4": 323.6, "ωB97M(2)": 355.1, "CCSD(T)": 348.9}, "agreement": "They agree on its sign, and span 31 kJ/mol, or 9% of ωB97M-V's.", "the_same_in_plane_waves": {"rev-vdW-DF2": 341.6, "r²SCAN+rVV10": 324.7, "optB88-vdW": 334.4, "RPBE": 307.1}, "PBE0-D3(BJ)_entropy_at_298_K_and_1_bar_J_per_mol_K": 170}, "ceiling_on_the_forward_rate_at_300_°C": {"log10_per_s_in_100_Pa_of_N2": {"ωB97M-V": -13.2, "PBE0-D3(BJ)": -12.4, "r²SCAN-D4": -10.4, "ωB97M(2)": -13.3, "CCSD(T)": -12.7}, "in_ωB97M-V": {"at_high_pressure": {"log10_per_s": -13.2, "Arrhenius_energy_kJ_per_mol": 356, "log10_of_the_prefactor_per_s": 19.3}, "log10_of_the_share_of_10_Pa_of_this_reactant_that_this_step_alone_would_split_at_equilibrium": -9.6}}}, {"reaction": "Si(CH3)3(OC(CH3)(CHC(CH3)(O))) → Hacac + Si(CH2)(CH3)2", "how": "H moves from C to O through a ring of 4 atoms, and the bond between that O and Si breaks", "products_less_the_molecule": {"enthalpy_at_298_K_kJ_per_mol": {"ωB97M-V": 271.2, "PBE0-D3(BJ)": 263.0, "r²SCAN-D4": 261.7, "ωB97M(2)": 270.0, "CCSD(T)": 270.2}, "agreement": "They agree on its sign, and span 9 kJ/mol, or 3% of ωB97M-V's.", "the_same_in_plane_waves": {"rev-vdW-DF2": 242.7, "r²SCAN+rVV10": 264.8, "optB88-vdW": 251.9, "RPBE": 209.7}, "PBE0-D3(BJ)_entropy_at_298_K_and_1_bar_J_per_mol_K": 172}, "saddle": {"notes": "It's the lowest of 40 tries with the learned potential, refined in PBE0-D3(BJ). It was followed downhill to both sides in PBE0-D3(BJ).", "over_the_molecule": {"enthalpy_at_298_K_kJ_per_mol": {"ωB97M-V": 296.9, "PBE0-D3(BJ)": 289.5, "r²SCAN-D4": 287.3, "ωB97M(2)": 300.6, "CCSD(T)": 304.0}, "agreement": "They agree on its sign, and span 17 kJ/mol, or 6% of ωB97M-V's.", "the_same_in_plane_waves": {"rev-vdW-DF2": 270.3, "r²SCAN+rVV10": 289.7, "optB88-vdW": 276.0, "RPBE": 269.6}, "PBE0-D3(BJ)_entropy_at_298_K_and_1_bar_J_per_mol_K": 0}, "in_PBE0-D3(BJ)": {"imaginary_wavenumber_cm⁻¹": 689, "breaking": [{"bond": "C–H", "length_Å": 1.658, "PBE0_order": 0.27}, {"bond": "Si–O", "length_Å": 2.302, "PBE0_order": 0.19}], "forming": [{"bond": "O–H", "length_Å": 1.102, "PBE0_order": 0.52}], "atoms_Å": "C 0.000 0.000 0.000; H -0.628 -0.539 -0.714; H 0.184 -0.624 0.871; H 0.945 0.215 -0.506; C -0.671 1.285 0.423; O -0.917 1.494 1.600; C -0.989 2.202 -0.660; H -0.793 1.858 -1.668; C -1.475 3.459 -0.536; C -1.757 4.322 -1.720; H -1.554 3.803 -2.654; H -1.149 5.228 -1.673; H -2.803 4.639 -1.705; O -1.715 4.034 0.635; Si -3.359 3.802 2.229; C -3.802 5.338 1.533; H -3.562 6.267 2.040; H -2.473 4.832 0.683; H -4.651 5.403 0.859; C -4.142 2.231 1.646; H -4.932 1.934 2.341; H -3.395 1.437 1.611; H -4.590 2.357 0.660; C -2.257 3.656 3.701; H -1.492 2.906 3.494; H -2.833 3.339 4.574; H -1.783 4.611 3.929"}}, "forward_rate_at_300_°C": {"log10_per_s_in_100_Pa_of_N2": {"ωB97M-V": -14.0, "PBE0-D3(BJ)": -13.3, "r²SCAN-D4": -13.1, "ωB97M(2)": -14.3, "CCSD(T)": -14.6}, "in_ωB97M-V": {"at_high_pressure": {"log10_per_s": -14.0, "Arrhenius_energy_kJ_per_mol": 302, "log10_of_the_prefactor_per_s": 13.5}, "log10_of_the_share_of_10_Pa_of_this_reactant_that_this_step_alone_would_split_at_equilibrium": -5.7}}}, {"reaction": "Si(CH3)3(OC(CH3)(CHC(CH3)(O))) → Si(CH3)3(OH) + CH3C(O)CHCCH2", "how": "H moves from C to O through a ring of 4 atoms, and the bond between that O and C breaks", "products_less_the_molecule": {"enthalpy_at_298_K_kJ_per_mol": {"ωB97M-V": 124.5, "PBE0-D3(BJ)": 137.8, "r²SCAN-D4": 129.5, "ωB97M(2)": 126.8, "CCSD(T)": 119.4}, "agreement": "They agree on its sign, and span 18 kJ/mol, or 15% of ωB97M-V's.", "the_same_in_plane_waves": {"rev-vdW-DF2": 122.9, "r²SCAN+rVV10": 132.2, "optB88-vdW": 122.5, "RPBE": 82.2}, "PBE0-D3(BJ)_entropy_at_298_K_and_1_bar_J_per_mol_K": 188}, "saddle": {"notes": "It's the lowest of 40 tries with the learned potential, refined in PBE0-D3(BJ). Only the potential's own saddle, which lies close by, was followed downhill to both sides.", "over_the_molecule": {"enthalpy_at_298_K_kJ_per_mol": {"ωB97M-V": 306.6, "PBE0-D3(BJ)": 298.4, "r²SCAN-D4": 292.3, "ωB97M(2)": 310.0, "CCSD(T)": 310.6}, "agreement": "They agree on its sign, and span 18 kJ/mol, or 6% of ωB97M-V's.", "the_same_in_plane_waves": {"rev-vdW-DF2": 277.4, "r²SCAN+rVV10": 292.4, "optB88-vdW": 283.2, "RPBE": 282.6}, "PBE0-D3(BJ)_entropy_at_298_K_and_1_bar_J_per_mol_K": -10}, "in_PBE0-D3(BJ)": {"imaginary_wavenumber_cm⁻¹": 1388, "breaking": [{"bond": "C–H", "length_Å": 1.627, "PBE0_order": 0.27}, {"bond": "C–O", "length_Å": 1.488, "PBE0_order": 0.81}], "forming": [{"bond": "O–H", "length_Å": 1.12, "PBE0_order": 0.49}], "atoms_Å": "C 0.000 0.000 0.000; H -0.859 0.670 -0.055; H -0.246 -0.978 -0.410; H 0.793 0.444 -0.607; C 0.485 -0.178 1.415; O 0.830 -1.278 1.814; C 0.533 0.966 2.313; H 0.911 0.749 3.303; C 0.169 2.228 2.007; C -0.021 3.107 0.930; H -0.983 3.618 0.894; H 0.394 2.865 -0.038; H 0.227 3.898 2.330; O 0.075 3.162 3.161; Si -1.191 3.074 4.359; C -0.701 1.782 5.593; H -0.730 0.783 5.155; H 0.306 1.961 5.974; H -1.390 1.800 6.442; C -1.186 4.787 5.073; H -1.942 4.871 5.857; H -1.412 5.537 4.311; H -0.218 5.028 5.515; C -2.759 2.658 3.462; H -3.034 3.436 2.748; H -3.581 2.548 4.173; H -2.654 1.716 2.920"}}, "forward_rate_at_300_°C": {"log10_per_s_in_100_Pa_of_N2": {"ωB97M-V": -15.2, "PBE0-D3(BJ)": -14.5, "r²SCAN-D4": -13.9, "ωB97M(2)": -15.5, "CCSD(T)": -15.6}, "in_ωB97M-V": {"at_high_pressure": {"log10_per_s": -15.2, "Arrhenius_energy_kJ_per_mol": 314, "log10_of_the_prefactor_per_s": 13.4}, "log10_of_the_share_of_10_Pa_of_this_reactant_that_this_step_alone_would_split_at_equilibrium": 0.0}}}, {"reaction": "Si(CH3)3(OC(CH3)(CHC(CH3)(O))) → Si(CH2)(CH3)(OC(CH3)(CHC(CH3)(O))) + CH4", "how": "H moves from C to C through a ring of 4 atoms, and the bond between that C and Si breaks", "products_less_the_molecule": {"enthalpy_at_298_K_kJ_per_mol": {"ωB97M-V": 140.3, "PBE0-D3(BJ)": 132.2, "r²SCAN-D4": 112.9, "ωB97M(2)": 138.5, "CCSD(T)": 137.1}, "agreement": "They agree on its sign, and span 27 kJ/mol, or 20% of ωB97M-V's.", "the_same_in_plane_waves": {"rev-vdW-DF2": 101.0, "r²SCAN+rVV10": 111.9, "optB88-vdW": 103.4, "RPBE": 94.8}, "PBE0-D3(BJ)_entropy_at_298_K_and_1_bar_J_per_mol_K": 121}, "saddle": {"notes": "It's the lowest of 40 tries with the learned potential, refined in PBE0-D3(BJ). Only the potential's own saddle, which lies close by, was followed downhill to both sides.", "over_the_molecule": {"enthalpy_at_298_K_kJ_per_mol": {"ωB97M-V": 305.3, "PBE0-D3(BJ)": 295.0, "r²SCAN-D4": 284.9, "ωB97M(2)": 311.3, "CCSD(T)": 314.4}, "agreement": "They agree on its sign, and span 29 kJ/mol, or 10% of ωB97M-V's.", "the_same_in_plane_waves": {"rev-vdW-DF2": 274.3, "r²SCAN+rVV10": 282.5, "optB88-vdW": 282.5, "RPBE": 294.4}, "PBE0-D3(BJ)_entropy_at_298_K_and_1_bar_J_per_mol_K": -27}, "in_PBE0-D3(BJ)": {"imaginary_wavenumber_cm⁻¹": 1402, "breaking": [{"bond": "C–H", "length_Å": 1.503, "PBE0_order": 0.37}, {"bond": "Si–C", "length_Å": 2.331, "PBE0_order": 0.28}], "forming": [{"bond": "C–H", "length_Å": 1.373, "PBE0_order": 0.42}], "atoms_Å": "C 0.000 0.000 0.000; H 0.629 0.039 -0.886; H -0.385 -1.012 0.136; H 0.599 0.235 0.883; C -1.137 0.954 -0.077; O -1.976 0.878 0.901; C -1.286 1.835 -1.131; H -0.540 1.857 -1.910; C -2.481 2.546 -1.300; C -2.753 3.305 -2.551; H -2.001 3.130 -3.316; H -2.779 4.370 -2.306; H -3.742 3.039 -2.928; O -3.401 2.547 -0.428; Si -3.026 2.222 1.369; C -2.425 3.806 1.891; H -1.416 3.867 2.290; H -2.730 4.717 1.375; H -2.724 2.859 3.018; C -4.734 1.578 1.711; H -5.077 1.909 2.690; H -4.736 0.485 1.706; H -5.438 1.921 0.952; C -2.470 1.618 3.550; H -2.705 0.589 3.270; H -3.048 1.832 4.454; H -1.406 1.673 3.784"}}, "forward_rate_at_300_°C": {"log10_per_s_in_100_Pa_of_N2": {"ωB97M-V": -16.0, "PBE0-D3(BJ)": -15.0, "r²SCAN-D4": -14.1, "ωB97M(2)": -16.5, "CCSD(T)": -16.8}, "in_ωB97M-V": {"at_high_pressure": {"log10_per_s": -16.0, "Arrhenius_energy_kJ_per_mol": 313, "log10_of_the_prefactor_per_s": 12.6}, "log10_of_the_share_of_10_Pa_of_this_reactant_that_this_step_alone_would_split_at_equilibrium": -1.1}}}, {"reaction": "Si(CH3)3(OC(CH3)(CHC(CH3)(O))) → Si(CH3)3(OC(CH2)(CHC(CH3)(O))) + H", "how": "a covalent bond breaks", "products_less_the_molecule": {"enthalpy_at_298_K_kJ_per_mol": {"ωB97M-V": 371.0, "PBE0-D3(BJ)": 359.1, "r²SCAN-D4": 353.2, "ωB97M(2)": 375.3, "CCSD(T)": 370.5}, "agreement": "They agree on its sign, and span 22 kJ/mol, or 6% of ωB97M-V's.", "the_same_in_plane_waves": {"rev-vdW-DF2": 366.0, "r²SCAN+rVV10": 353.0, "optB88-vdW": 361.4, "RPBE": 344.9}, "PBE0-D3(BJ)_entropy_at_298_K_and_1_bar_J_per_mol_K": 116}, "ceiling_on_the_forward_rate_at_300_°C": {"log10_per_s_in_100_Pa_of_N2": {"ωB97M-V": -17.0, "PBE0-D3(BJ)": -15.9, "r²SCAN-D4": -15.4, "ωB97M(2)": -17.4, "CCSD(T)": -16.9}, "in_ωB97M-V": {"at_high_pressure": {"log10_per_s": -17.0, "Arrhenius_energy_kJ_per_mol": 375, "log10_of_the_prefactor_per_s": 17.2}, "log10_of_the_share_of_10_Pa_of_this_reactant_that_this_step_alone_would_split_at_equilibrium": -11.8}}}, {"reaction": "Si(CH3)3(OC(CH3)(CHC(CH3)(O))) → Si(CH3)(OC(CH3)(CHC(CH3)(O))) + C2H6", "how": "an elimination", "products_less_the_molecule": {"enthalpy_at_298_K_kJ_per_mol": {"ωB97M-V": 137.5, "PBE0-D3(BJ)": 143.7, "r²SCAN-D4": 150.5, "ωB97M(2)": 138.1, "CCSD(T)": 144.2}, "agreement": "They agree on its sign, and span 13 kJ/mol, or 9% of ωB97M-V's.", "the_same_in_plane_waves": {"rev-vdW-DF2": 122.1, "r²SCAN+rVV10": 150.1, "optB88-vdW": 125.3, "RPBE": 112.2}, "PBE0-D3(BJ)_entropy_at_298_K_and_1_bar_J_per_mol_K": 132}, "saddle": "In 24 tries the learned potential found no saddle that joins these, which doesn't show that there is none. It has no rate."}], "these_channels_together": {"conditions": "10 Pa of the vapour in 100 Pa of N2. In ωB97M-V at 300 °C the fastest is Si(CH3)3(OC(CH3)(CHC(CH3)(O))) → Si(CH3)3(OC(CH3)(CHCO)) + CH3, which has only a ceiling. It's for single molecules, with no oligomer counted.", "fastest_of_them_at_300_°C": "the same in every method", "log10_of_the_ceiling_on_the_forward_rate_per_s": {"100 °C": {"ωB97M-V": -28.7, "PBE0-D3(BJ)": -27.6, "r²SCAN-D4": -26.3, "ωB97M(2)": -29.2, "CCSD(T)": -29.4}, "200 °C": {"ωB97M-V": -19.6, "PBE0-D3(BJ)": -18.7, "r²SCAN-D4": -16.7, "ωB97M(2)": -19.9, "CCSD(T)": -19.4}, "300 °C": {"ωB97M-V": -13.1, "PBE0-D3(BJ)": -12.3, "r²SCAN-D4": -10.4, "ωB97M(2)": -13.2, "CCSD(T)": -12.7}, "400 °C": {"ωB97M-V": -8.3, "PBE0-D3(BJ)": -7.7, "r²SCAN-D4": -6.0, "ωB97M(2)": -8.4, "CCSD(T)": -7.9}}, "spread_across_methods_in_powers_of_ten": {"100 °C": 3.2, "200 °C": 3.2, "300 °C": 2.8, "400 °C": 2.4}, "°C_at_which_the_ceiling_on_the_forward_rate_reaches_0.01_per_s": {"ωB97M-V": 600, "PBE0-D3(BJ)": 580, "r²SCAN-D4": 525, "ωB97M(2)": 605, "CCSD(T)": 590}, "°C_at_which_Si(CH3)3(OC(CH3)(CHC(CH3)(O))) → Si(CH3)3(OC(CH3)(CHCO)) + CH3_alone_would_split_1%_of_10_Pa_of_its_reactant_at_equilibrium": {"ωB97M-V": 795, "PBE0-D3(BJ)": 770, "r²SCAN-D4": 705, "ωB97M(2)": 795, "CCSD(T)": 780}}, "species": [{"species": "Si(CH3)3(OC(CH3)(CHC(CH3)(O)))", "spin_in_ωB97M-V": "singlet", "in_PBE0-D3(BJ)": {"bond_lengths_Å": {"C–H": [1.08, 1.09], "C–C": [1.35, 1.46, 1.48, 1.51], "C–O": [1.22, 1.34], "Si–O": [1.68], "Si–C": [1.86]}, "dipole_moment_D": 4.29, "highest_filled_level_eV": -6.84, "orbital_gap_eV": 5.85, "zero_point_energy_kJ_per_mol": 587.0, "entropy_at_298_K_J_per_mol_K": 519, "atoms_Å": "C 0.000 0.000 0.000; H 0.320 0.834 0.630; H 0.764 -0.212 -0.744; H -0.127 -0.866 0.655; C -1.305 0.333 -0.686; O -1.375 0.333 -1.901; C -2.402 0.636 0.231; H -2.152 0.585 1.284; C -3.670 0.966 -0.101; C -4.204 1.089 -1.480; H -3.437 0.877 -2.218; H -4.598 2.098 -1.620; H -5.044 0.400 -1.597; O -4.606 1.225 0.817; Si -4.573 1.230 2.500; C -3.372 2.518 3.112; H -2.335 2.274 2.880; H -3.596 3.491 2.669; H -3.458 2.617 4.197; C -6.316 1.692 2.947; H -6.440 1.735 4.032; H -7.026 0.961 2.554; H -6.578 2.670 2.538; C -4.157 -0.472 3.136; H -4.828 -1.217 2.703; H -4.283 -0.501 4.221; H -3.133 -0.770 2.910"}}, {"species": "CH3", "spin_in_ωB97M-V": "doublet", "in_PBE0-D3(BJ)": {"bond_lengths_Å": {"C–H": [1.08]}, "atoms_Å": "C 0.000 0.000 0.000; H 0.208 0.568 0.894; H -0.318 -1.029 0.076; H 0.110 0.460 -0.970"}}, {"species": "Si(CH3)3(OC(CH3)(CHCO))", "spin_in_ωB97M-V": "doublet", "in_PBE0-D3(BJ)": {"bond_lengths_Å": {"C–H": [1.08, 1.09], "C–C": [1.36, 1.44, 1.48], "C–O": [1.19, 1.33], "Si–O": [1.69], "Si–C": [1.86]}, "atoms_Å": "C 0.000 0.000 0.000; H 0.437 0.843 -0.526; H 0.696 -0.842 -0.002; H -0.177 0.264 1.045; C -1.282 -0.433 -0.610; C -1.864 0.141 -1.694; H -2.801 -0.253 -2.061; C -1.332 1.259 -2.424; O -0.355 1.927 -2.310; O -1.817 -1.468 0.028; Si -3.241 -2.345 -0.218; C -4.711 -1.218 -0.027; H -5.631 -1.807 -0.055; H -4.773 -0.464 -0.812; H -4.675 -0.701 0.934; C -3.184 -3.604 1.145; H -4.061 -4.254 1.108; H -3.164 -3.120 2.123; H -2.295 -4.232 1.060; C -3.189 -3.168 -1.888; H -4.042 -3.843 -1.992; H -2.279 -3.762 -1.995; H -3.225 -2.456 -2.714"}}, {"species": "Si(CH3)3(OC(CH2)(CHC(CH3)(O)))", "spin_in_ωB97M-V": "doublet", "in_PBE0-D3(BJ)": {"bond_lengths_Å": {"C–H": [1.08, 1.09], "C–C": [1.38, 1.4, 1.46, 1.51], "C–O": [1.22, 1.36], "Si–O": [1.67], "Si–C": [1.86, 1.87]}, "atoms_Å": "C 0.000 0.000 0.000; H 1.063 0.009 0.183; H -0.406 0.350 -0.939; C -0.853 -0.446 0.983; C -0.453 -0.894 2.244; H -1.248 -1.184 2.920; C 0.910 -1.001 2.746; C 1.029 -1.509 4.162; H 0.567 -2.495 4.254; H 2.078 -1.568 4.443; H 0.502 -0.844 4.849; O 1.904 -0.715 2.100; O -2.195 -0.415 0.749; Si -3.078 -1.646 0.042; C -2.457 -1.951 -1.690; H -2.554 -1.056 -2.309; H -3.029 -2.751 -2.165; H -1.406 -2.249 -1.687; C -2.898 -3.197 1.063; H -1.853 -3.512 1.123; H -3.267 -3.049 2.080; H -3.466 -4.017 0.617; C -4.825 -1.016 0.046; H -5.503 -1.747 -0.399; H -4.905 -0.089 -0.525; H -5.165 -0.816 1.065"}}, {"species": "H", "spin_in_ωB97M-V": "doublet"}, {"species": "Si(CH2)(CH3)(OC(CH3)(CHC(CH3)(O)))", "spin_in_ωB97M-V": "singlet", "in_PBE0-D3(BJ)": {"bond_lengths_Å": {"C–H": [1.08, 1.09], "Si–C": [1.71, 1.85], "Si–O": [1.75], "C–O": [1.29], "C–C": [1.39, 1.48]}, "further_contact_that_closes_a_ring_Å": {"Si–O": 1.75}, "atoms_Å": "C 0.000 0.000 0.000; H -0.554 -0.029 0.931; H -0.603 -0.055 -0.898; Si 1.705 0.126 -0.103; C 2.592 0.119 -1.724; H 3.640 0.396 -1.599; H 2.128 0.824 -2.415; H 2.550 -0.875 -2.174; O 2.565 -1.050 0.870; C 2.800 -0.910 2.134; C 3.050 -2.172 2.874; H 3.818 -2.754 2.363; H 2.136 -2.773 2.866; H 3.350 -1.988 3.904; C 2.801 0.333 2.753; H 2.998 0.393 3.812; C 2.626 1.505 2.028; C 2.683 2.848 2.656; H 3.008 2.801 3.693; H 3.354 3.494 2.087; H 1.689 3.301 2.610; O 2.381 1.497 0.760"}}, {"species": "CH4", "spin_in_ωB97M-V": "singlet", "in_PBE0-D3(BJ)": {"bond_lengths_Å": {"C–H": [1.09]}, "atoms_Å": "C 0.000 0.000 0.000; H 0.445 -0.873 -0.475; H -1.022 0.125 -0.354; H -0.004 -0.137 1.080; H 0.582 0.885 -0.251"}}, {"species": "Si(CH2)(CH3)2", "spin_in_ωB97M-V": "singlet", "in_PBE0-D3(BJ)": {"bond_lengths_Å": {"C–H": [1.08, 1.09], "Si–C": [1.7, 1.86]}, "atoms_Å": "C 0.000 0.000 0.000; H 0.806 0.172 -0.703; H -0.935 -0.333 -0.435; Si 0.188 0.237 1.671; C -1.183 -0.053 2.896; H -0.898 -0.814 3.627; H -1.413 0.861 3.448; H -2.087 -0.386 2.385; C 1.784 0.809 2.439; H 2.545 0.961 1.673; H 1.643 1.749 2.978; H 2.157 0.075 3.157"}}, {"species": "Hacac", "spin_in_ωB97M-V": "singlet", "in_PBE0-D3(BJ)": {"bond_lengths_Å": {"C–H": [1.08, 1.09], "C–C": [1.37, 1.43, 1.48, 1.5], "C–O": [1.24, 1.31], "O–H": [1.01]}, "atoms_Å": "C 0.000 0.000 0.000; H -0.476 -0.890 -0.405; H 0.612 0.472 -0.772; H -0.761 0.726 0.295; C 0.854 -0.366 1.177; O 0.962 -1.556 1.515; C 1.534 0.679 1.884; H 1.426 1.707 1.572; C 2.322 0.375 2.958; C 3.066 1.385 3.753; H 2.749 1.334 4.797; H 4.133 1.155 3.729; H 2.903 2.391 3.373; O 2.478 -0.862 3.367; H 1.919 -1.421 2.735"}}, {"species": "CH3C(O)CHCCH2", "spin_in_ωB97M-V": "singlet", "in_PBE0-D3(BJ)": {"bond_lengths_Å": {"C–H": [1.08, 1.09], "C–C": [1.3, 1.31, 1.48, 1.5], "C–O": [1.21]}, "atoms_Å": "C 0.000 0.000 0.000; H 0.702 -0.449 0.694; H 0.006 -0.351 -1.026; C -0.824 0.923 0.386; C -1.644 1.864 0.771; H -2.629 1.617 1.155; C -1.323 3.312 0.723; C 0.025 3.719 0.200; H 0.817 3.267 0.800; H 0.158 3.363 -0.823; H 0.109 4.803 0.230; O -2.141 4.119 1.101"}}, {"species": "Si(CH3)3(OH)", "spin_in_ωB97M-V": "singlet", "in_PBE0-D3(BJ)": {"bond_lengths_Å": {"C–H": [1.09], "Si–C": [1.86, 1.87], "Si–O": [1.66], "O–H": [0.96]}, "atoms_Å": "C 0.000 0.000 0.000; H 0.729 0.196 0.791; H 0.229 0.672 -0.831; H 0.147 -1.025 -0.347; Si -1.745 0.252 0.621; C -2.141 -0.935 1.998; H -2.036 -1.969 1.662; H -1.471 -0.785 2.848; H -3.166 -0.797 2.347; C -1.955 2.023 1.182; H -1.756 2.726 0.368; H -2.972 2.202 1.538; H -1.266 2.260 1.996; O -2.840 -0.107 -0.575; H -2.799 0.405 -1.381"}}, {"species": "C2H6", "spin_in_ωB97M-V": "singlet", "in_PBE0-D3(BJ)": {"bond_lengths_Å": {"C–H": [1.09], "C–C": [1.52]}, "atoms_Å": "C 0.000 0.000 0.000; H -0.835 0.075 -0.699; H 0.750 -0.650 -0.455; H 0.440 0.995 0.092; C -0.451 -0.534 1.348; H -0.893 -1.528 1.256; H -1.201 0.117 1.803; H 0.384 -0.609 2.047"}}, {"species": "Si(CH3)(OC(CH3)(CHC(CH3)(O)))", "spin_in_ωB97M-V": "singlet", "in_PBE0-D3(BJ)": {"bond_lengths_Å": {"C–H": [1.08, 1.09], "Si–C": [1.91], "Si–O": [1.84], "C–O": [1.27], "C–C": [1.39, 1.49]}, "further_contact_that_closes_a_ring_Å": {"Si–O": 1.84}, "atoms_Å": "C 0.000 0.000 0.000; H 0.013 1.026 0.381; H 0.901 -0.155 -0.602; H 0.050 -0.663 0.869; Si -1.644 -0.304 -0.928; O -1.093 -1.892 -1.683; C -0.269 -2.039 -2.644; C 0.179 -3.437 -2.894; H 0.701 -3.805 -2.008; H -0.697 -4.073 -3.035; H 0.833 -3.514 -3.760; C 0.181 -0.991 -3.444; H 0.870 -1.208 -4.246; C -0.319 0.302 -3.320; C 0.076 1.369 -4.282; H -0.823 1.804 -4.723; H 0.582 2.168 -3.735; H 0.729 0.996 -5.068; O -1.149 0.657 -2.421"}}], "relaxed_again_in_plane_waves": {"method": "From the same search, relaxed in rev-vdW-DF2 with the spin held, and with vibrations by finite differences. Its entropy is harmonic, at 1 bar, with softer modes raised to 50 cm⁻¹.", "species": [{"species": "Si(CH3)3(OC(CH3)(CHC(CH3)(O)))", "in_rev-vdW-DF2": {"spin": "singlet", "entropy_at_298_K_J_per_mol_K": 544, "wavenumbers_cm⁻¹_(imaginary_as_negative)": "24 38 62 79 83 102 106 125 148 164 174 198 199 223 252 274 324 394 448 522 576 582 613 665 674 681 704 746 754 813 837 843 845 861 926 983 995 1026 1028 1149 1246 1247 1253 1273 1324 1331 1372 1399 1404 1405 1406 1412 1413 1416 1423 1425 1439 1571 1668 2940 2944 2945 2945 2947 2993 2996 3014 3015 3022 3025 3029 3029 3061 3077 3084"}}]}, "notes_on_the_results": {"doubts": ["The total lacks Si(CH3)3(OC(CH3)(CHC(CH3)(O))) → Si(CH3)(OC(CH3)(CHC(CH3)(O))) + C2H6, which has no rate but may be faster."]}, "run_times": ["search over shapes, conformers and spins, with the learned potential OrbMol-v2, 2 runs (26 to 27 atoms): 160 to 176 s each on 16 vCPUs (AMD EPYC, Intel Xeon).", "rev-vdW-DF2 relaxations and vibrations in plane waves, in the DFT code (27 atoms): 1,697 s on 16 vCPUs (AMD EPYC).", "single points in four functionals in plane waves, in the DFT code, 7 runs (22 to 27 atoms): 108 to 205 s each on 16 vCPUs (AMD EPYC).", "PBE0-D3(BJ) relaxations and vibrations, in the DFT code, 2 runs (26 to 27 atoms): 154 to 246 s each on 16 vCPUs (AMD EPYC).", "single points in four functionals, with PBE0's charges and bond orders, in the DFT code, 5 runs (26 to 27 atoms): 67 to 136 s each on 16 vCPUs (AMD EPYC).", "survey of the ways to fall apart, with the learned potential OrbMol-v2 (27 atoms): 58 s on 16 vCPUs (AMD EPYC).", "CCSD(T) in a triple-zeta basis, and MP2 in a quadruple-zeta one, in the DFT code, 6 runs (23 to 27 atoms): 30 to 82 s each on one H200.", "search over shapes, conformers and spins, with the learned potential OrbMol-v2, 10 runs (4 to 23 atoms): 13 to 159 s each on 4 vCPUs (AMD EPYC, Intel Xeon).", "PBE0-D3(BJ) relaxations and vibrations, in the DFT code, 8 runs (1 to 15 atoms): 3 to 60 s each on 4 vCPUs (AMD EPYC).", "single points in four functionals, with PBE0's charges and bond orders, in the DFT code, 8 runs (1 to 15 atoms): 4 to 64 s each on 4 vCPUs (AMD EPYC).", "CCSD(T) in a triple-zeta basis, and MP2 in a quadruple-zeta one, in the DFT code, 4 runs (1 to 8 atoms): 2 to 8 s each on 4 vCPUs (AMD EPYC).", "single points in four functionals in plane waves, in the DFT code, 10 runs (1 to 23 atoms): 52 to 266 s each on 8 vCPUs (AMD EPYC).", "PBE0-D3(BJ) relaxations and vibrations, in the DFT code, 3 runs (19 to 23 atoms): 191 to 328 s each on 8 vCPUs (AMD EPYC).", "single points in four functionals, with PBE0's charges and bond orders, in the DFT code, 3 runs (19 to 23 atoms): 115 to 269 s each on 8 vCPUs (AMD EPYC).", "search for a saddle point, with the learned potential OrbMol-v2, 5 runs (27 atoms): 342 to 629 s each on 16 vCPUs (AMD EPYC).", "CCSD(T) in a triple-zeta basis, and MP2 in a quadruple-zeta one, in the DFT code (22 atoms): 619 s on 32 vCPUs (AMD EPYC).", "single points in four functionals in plane waves, in the DFT code, in which at least one calculation stopped for want of memory (22 atoms): 142 s on 8 vCPUs (AMD EPYC).", "PBE0-D3(BJ) saddle search and vibrations, in the DFT code, 3 runs (27 atoms): 110 to 238 s each on 16 vCPUs (AMD EPYC).", "CCSD(T) in a triple-zeta basis, and MP2 in a quadruple-zeta one, in the DFT code (12 atoms): 29 s on 8 vCPUs (AMD EPYC).", "CCSD(T) in a triple-zeta basis, and MP2 in a quadruple-zeta one, in the DFT code, 4 runs (12 to 19 atoms): 21 to 375 s each on 16 vCPUs (AMD EPYC)."]}